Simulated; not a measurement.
{"formula": "Cs7SbH2Br2", "space_group": "Imm2", "property": "orbital make-up of the electronic states", "method": {"name": "r²SCAN+rVV10, with Löwdin's projections of the states", "program": "our DFT code", "known_error": "In our tests on 61 crystals, our DFT code and VASP agreed within 0.05 eV on a centre and 1 point on a share nine times in ten, but another choice of orbitals often changes a share by 10 to 60% of itself, and typically moves a centre by 0.1 eV, or by 0.3 for an early metal's d and 0.7 for a metal's p."}, "notes": ["Our DFT code projects the states on free atoms' orbitals, made orthogonal by Löwdin's method, and our own script averages over energy, so counts and shares are approximate.", "A shell's centre is the mean energy of the middle 80% of its filled states, over all its element's atoms, and its marks are the means around their 10% and 90% points. Its count includes its share of the bonds, so a formally empty shell has one too.", "Energies are from the valence-band top, and states are counted down to −12 eV, or −17 for Cs 5p, Sb 5s, Sb 5p and Br 4p. A shell may have gaps between its marks, so its centre is a mean and needn't be a level. Weight in a distant band can pull a mark far out, and the centre too.", "The shares of the highest filled and the lowest empty state are means over any states that are degenerate with them. Those within 0.3 eV can differ, since a flatter band nearby can outweigh that state.", "The empty d shell of Cs isn't projected on, so the other atoms' shares take in part of that weight.", "These states are calculated without spin–orbit coupling, which would split Br 4p, Cs 5p and Sb 5p.", "The remaining notes are on the crystal's structure and ground state.", "Without spin–orbit coupling, a narrow gap in r²SCAN+rVV10 of a compound of Sb, Te, Hg or Tl can be too wide as well as too narrow."], "caution": "Some of these results are doubtful; see the notes after them.", "values": {"filled_shells": {"Cs 5p": {"electrons_per_atom": 6.0, "centre_eV": -10.1, "lower_mark_eV": -10.5, "upper_mark_eV": -9.8}, "Sb 5s": {"electrons_per_atom": 1.8, "centre_eV": -7.2, "lower_mark_eV": -7.2, "upper_mark_eV": -7.2}, "Sb 5p": {"electrons_per_atom": 4.7, "centre_eV": -0.36, "lower_mark_eV": -0.5, "upper_mark_eV": -0.2}, "H 1s": {"electrons_per_atom": 1.6, "centre_eV": -2.21, "lower_mark_eV": -2.8, "upper_mark_eV": -1.9}, "Br 4p": {"electrons_per_atom": 5.8, "centre_eV": -4.37, "lower_mark_eV": -4.8, "upper_mark_eV": -4.0}}, "shares_within_0.3_eV_of_the_valence_band_top_percent": {"Sb 5p": 84, "the rest": 16}, "shares_within_0.3_eV_of_the_conduction_band_bottom_percent": {"H 1s": 8, "Sb 5s": 4, "Sb 5p": 3, "Br 4p": 1, "the rest": 84}, "shares_of_the_highest_filled_state_percent": {"Sb 5p": 91, "the rest": 9}, "shares_of_the_lowest_empty_state_percent": {"H 1s": 11, "Sb 5s": 5, "the rest": 84}}, "structure": {"cell": {"a": 6.766, "b": 24.082, "c": 6.858}, "sites": [["Cs", "2a", 0, 0, 0], ["Cs", "4d", 0, 0.0977, 0.4479], ["Cs", "4d", 0, 0.2368, 0.9229], ["Cs", "4d", 0, 0.4039, 0.3955], ["Sb", "2b", 0, 0.5, 0.8865], ["H", "4d", 0, 0.1164, 0.8951], ["Br", "4d", 0, 0.2501, 0.4225]], "relaxed_in": "r²SCAN+rVV10", "starting_structure": "a calculated one from the Alexandria database"}, "ground_state": {"method": "r²SCAN+rVV10", "program": "our DFT code", "energy_above_hull_meV_per_atom": 73, "magnetic_order": "none"}, "notes_on_the_results": {"notes": ["The highest energy at which Cs 5p holds most of the states is −9.75 eV, and the next band begins 2.50 eV above that.", "The rest of the states lies in shells that aren't named, such as most elements' outer s, or in no orbital, as between the atoms. At the conduction-band bottom it is so large that the named shells are a poor description. Most metals' empty p shells aren't projected on, so their neighbours' counts and shares take in part of that weight."]}, "run_times": {"this_property": ["Our DFT code, r²SCAN+rVV10 single point with density of states (12 atoms, 4×4×4 k-mesh, 9×9×9 k-mesh for the density of states): 2.3 min on 16 vCPUs (Intel Xeon)."]}}